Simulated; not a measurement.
{"formula": "Y7Ir2S2", "space_group": "Imm2", "property": "orbital make-up of the electronic states", "method": {"name": "r²SCAN, with Löwdin's projections of the states", "program": "our DFT code", "known_error": "In our tests on 61 crystals, our DFT code and VASP agreed within 0.05 eV on a centre and 1 point on a share nine times in ten, but another choice of orbitals often changes a share by 10 to 60% of itself, and typically moves a centre by 0.1 eV, or by 0.3 for an early metal's d and 0.7 for a metal's p."}, "notes": ["Our DFT code projects the states on free atoms' orbitals, made orthogonal by Löwdin's method, and our own script averages over energy, so counts and shares are approximate.", "A shell's centre is the mean energy of the middle 80% of its filled states, over all its element's atoms, and its marks are the means around their 10% and 90% points. Its count includes its share of the bonds, so a formally empty shell has one too.", "Energies are from the Fermi level, and states are counted down to −12 eV, or −17 for Y 4d and S 3p. A shell may have gaps between its marks, so its centre is a mean and needn't be a level. Weight in a distant band can pull a mark far out, and the centre too.", "Densities of states are of both spins, and are converged to about 5%, except beside narrow peaks and in dips. Those at the Fermi level are averaged over about 0.1 eV, so beside a steep edge they take in its tail.", "The rest of the states lies in shells that aren't named, such as most elements' outer s, or in no orbital, as between the atoms. Most metals' empty p shells aren't projected on, so their neighbours' counts and shares take in part of that weight.", "The d shell of Y is wide enough to take in part of the neighbours' states, so its weight in the filled states and at the Fermi level can be too high.", "These states are calculated without spin–orbit coupling, which would split Ir 5d."], "structure": {"cell": {"a": 3.892, "b": 14.951, "c": 9.107}, "sites": [["Y", "2a", 0, 0, 0], ["Y", "4d", 0, 0.1196, 0.3997], ["Y", "4d", 0, 0.3178, 0.6142], ["Y", "4d", 0, 0.3645, 0.2438], ["Ir", "4d", 0, 0.2416, 0.9161], ["S", "2a", 0, 0, 0.6479], ["S", "2b", 0, 0.5, 0.7442]], "relaxed_in": "r²SCAN", "starting_structure": "a calculated one from the Open Quantum Materials Database"}, "values": {"filled_shells": {"Y 4d": {"electrons_per_atom": 2.0, "centre_eV": -2.13, "lower_mark_eV": -5.3, "upper_mark_eV": -0.3}, "Ir 5d": {"electrons_per_atom": 8.1, "centre_eV": -2.74, "lower_mark_eV": -3.2, "upper_mark_eV": -2.1}, "S 3p": {"electrons_per_atom": 4.7, "centre_eV": -4.85, "lower_mark_eV": -5.6, "upper_mark_eV": -3.3}}, "states_at_the_fermi_level_per_eV_per_atom": 0.53, "mean_states_per_eV_per_atom_in_ranges_from_the_fermi_level": {"−1.5 to 0 eV": 0.61, "−0.3 to 0 eV": 0.64, "0 to 0.3 eV": 0.59, "0 to 1.5 eV": 0.79}, "shares_at_the_fermi_level_percent": {"Y 4d": 77, "Ir 5d": 7, "S 3p": 1, "the rest": 15}, "states_at_the_fermi_level_per_eV_per_atom_of_its_element": {"Y 4d": 0.64, "Ir 5d": 0.19, "S 3p": 0.025}}, "ground_state": {"method": "r²SCAN", "program": "our DFT code", "energy_above_hull_meV_per_atom": 62, "magnetic_order": "none"}, "notes_on_the_results": {"notes": ["Within 1.5 eV of the Fermi level the density of states, per eV and atom and averaged over about 0.1 eV, is highest (1.04) at +1.45 eV. Within 1.5 eV of the Fermi level it is lowest (0.20) at the lower end of that range."]}, "run_times": {"this_property": ["Our DFT code, r²SCAN single point with density of states (11 atoms, 10×10×10 k-mesh, 18×18×18 k-mesh for the density of states): 6.0 min on 16 vCPUs (Intel Xeon)."]}}